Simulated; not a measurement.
{"material": "amorphous Ga₂Zr₂O₇ on Si", "family": "amorphous insulators on silicon, germanium and other cubic channels", "design": {"channel": "Si", "host": "Ga", "guest": "Zr", "share": 0.5, "nitrogen": 0}, "what": "band alignment of amorphous Ga₂Zr₂O₇ and Si(001), as the mean of 10 stacks", "method": "A stack is periodic, with two abrupt interfaces on Si(001), and has no native oxide, interlayer, hydrogen or fixed charge. The insulator has just enough extra anions to take the electrons of the faces' cut bonds. The insulator was melted and quenched between the faces by the learned potential PET-MAD, with every mass set to 25 u, under restraints that keep the channel whole, its back bonds free of anions, the anions apart and the film unpolarised. Then r²SCAN relaxed it for up to about eight steps at one k-point, with the channel's inner planes held, and lined up the two sides by the potentials at their atoms. The insulator's edges are medians over 6 cells of the glass alone, which PET-MAD quenched and r²SCAN relaxed. They are from PBE0 with 1/ε∞ of exact exchange, in one snapshot of PET-MAD's zero-point and 300 K vibrations. The channel's edges are HSE06's at r²SCAN's lattice, with the valence edge raised as spin–orbit coupling raises r²SCAN's. The code is our DFT code, but for the channel's lattice and spin–orbit shift and the glass's ε∞, which are VASP's. The optical permittivity is from r²SCAN in VASP.", "check_against_measurements": {"summary": "This method failed its check, against internal photoemission from one group on 12 channels and photoemission from seven groups on silicon. Between channels, a change in the insulator's conduction edge over the channel's valence edge was 0.68 eV off (root mean square), where 0.5 was allowed and predicting no change gives 0.70. A change of insulator was 0.69 eV off for electrons, against 0.64, and 0.87 for holes, against 0.92. Without silica, both were about twice as far off as predicting no change. Against internal photoemission, the conduction edges of insulators other than silica lay 0.5 eV too low on silicon, on average, and 0.5 eV too high on germanium. Barriers for holes were 0.7 eV too high on average, and Al₂O₃'s and HfO₂'s on silicon 0.9 to 2.3 eV too high. Nine of the alloy channels weren't compared, SiGe among them. The channel's gap, which the barrier for electrons subtracts, is unchecked, as are the density, the permittivity and the bonds.", "properties": {}}, "caveats": ["The potential feels no long-range field, and it sets where the ions near the interface end up, and so the interface's dipole. Melting eight pairs again in r²SCAN moved their mean barriers by up to 0.7 eV, and the standard errors leave that out.", "A stack has a gap if r²SCAN gives it over 0.3 eV at its one k-point. The others are averaged in, and the mean is unsound if they are the majority.", "By our own rule, a cell is partly crystallised if its cations' strongest Bragg peak is over half a perfect crystal's. Glassy ones have 0.15 to 0.4 of it, and some lie between.", "The hybrid's gaps of these glasses can miss those of real films by about 2 eV either way. Silica's is 9.9 eV against a measured 8.9 (Afanas'ev and Stesmans, 2000)."], "against_photoemission": "This very pair wasn't compared. In the check's ZrO₂ on Si, the insulator's conduction edge over the channel's valence edge is 0.57 eV below the median of 3 series of measurements (whose values span 1.0 eV), and the barrier for holes is 0.30 eV above the median of 3 series of measurements (whose values span 0.6 eV). This design may miss by another amount.", "percent_of_stacks_with_a_gap": 90.0, "channel_gap_ev": 1.117, "values": {"electron_barrier_ev": 0.515, "hole_barrier_ev": 4.017, "insulator_gap_ev": 5.648, "density_g_cm3": 4.96, "optical_permittivity": 3.834}, "standard_errors_of_sampling": {"electron_barrier_ev": 0.11, "hole_barrier_ev": 0.097, "insulator_gap_ev": 0.069, "density_g_cm3": 0.08, "optical_permittivity": 0.079}, "standard_deviation_between_stacks_ev": 0.293, "with_the_glass_edges_from": {"r2scan": {"electron_barrier_ev": -0.082, "hole_barrier_ev": 2.96}, "hse06": {"electron_barrier_ev": 0.267, "hole_barrier_ev": 3.714}, "dielectric_dependent_pbe0_at_rest": {"electron_barrier_ev": 0.642, "hole_barrier_ev": 4.159}}, "partly_crystallised_but_counted_with_the_rest": {"stacks": "0 of 10", "cells_of_the_glass": "0 of 6"}, "definitions": "The barrier for holes is the channel's valence edge less the insulator's, and that for electrons is the insulator's conduction edge less the channel's. By our own rule, the glass's valence edge passes over one filled level for every 20 anions, which in oxides usually puts it 0.2 to 0.7 eV under the highest, and with nitrogen can put it further. Its conduction edge passes over up to as many empty levels that are spread over fewer than ten atoms.", "run_times": ["r²SCAN and HSE06 on the channel's crystal in our DFT code (8 atoms): 26 s on 16 vCPUs (Intel Xeon).", "melt, quench and vibrations of the glass with PET-MAD, 6 runs (110 atoms): 1,661 to 1,994 s each on 4 vCPUs (AMD EPYC).", "r²SCAN relaxation of the glass in our DFT code, 6 runs (110 atoms): 145 to 671 s each on 16 vCPUs (AMD EPYC, Intel Xeon).", "levels of the glass in our DFT code, once with HSE06 and twice with dielectric-dependent PBE0, 6 runs (110 atoms): 253 to 833 s each on 16 vCPUs (AMD EPYC, Intel Xeon).", "melt and quench of the insulator on the channel with PET-MAD, 10 runs (225 atoms): 524 to 4,263 s each on 16 vCPUs (AMD EPYC, Intel Xeon).", "r²SCAN relaxation of the stack in our DFT code, 10 runs (225 atoms): 113 to 406 s each on 16 vCPUs (AMD EPYC, Intel Xeon)."]}